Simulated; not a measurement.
{"formula": "CaI2", "space_group": "P-3m1", "property": "relaxed structure and ground state", "method": {"name": "rev-vdW-DF2", "program": "VASP 6.6.1", "in_general": "The crystal is relaxed with density functional theory in VASP, a plane-wave PAW code, using rev-vdW-DF2, a nonlocal van der Waals functional, with spin. DFT starts from a learned potential's guess (PET-MAD or PET-OMat) where that lies near the starting structure, and from the starting structure too where the guess goes far. A few collinear magnetic orders are tried wherever a moment survives, and the relaxation keeps the starting symmetry unless such an order lowers it. All this is at 0 K, for perfectly ordered crystals, without zero-point energy, spin–orbit coupling or a Hubbard U. VASP gives the energies, forces and stresses, and our own optimiser moves the atoms and the cell, with the stress corrected for the finite cutoff.", "caveats": ["Spin–orbit coupling, which is left out, may narrow this gap. In our tests on 207 iodides, pooled over methods from PBE and r²SCAN to hybrids and G₀W₀, it took 0.2 eV off the gap in the median, and up to 0.5."]}, "values": {"volume_Å3_per_atom": 39.89, "density_g_per_cm3": 4.08, "formation_energy_eV_per_atom": -1.669, "band_gap_eV": 3.38, "least_direct_gap_eV": 4.07, "magnetic_order": "none"}, "structure": {"cell": {"a": 4.457, "c": 6.957}, "sites": [["Ca", "1a", 0, 0, 0], ["I", "2d", "1/3", "2/3", 0.2555]], "relaxed_in": "rev-vdW-DF2", "starting_structure": "a calculated one from the Materials Project", "before_relaxation": {"space_group": "P-3m1", "cell": {"a": 4.529, "c": 7.21}, "sites": [["Ca", "1a", 0, 0, 0], ["I", "2d", "1/3", "2/3", 0.2443]]}}, "measured": ["Measured at an unlisted temperature: a = 4.480 Å and c = 6.960 Å (Wyckoff, Crystal Structures, volume 1, 1963; COD 9009097). The relaxed volume is 1.1% smaller. Only the cell is compared, since that entry's coordinates are uncertain."], "notes_on_the_results": {"notes": ["Relaxed CaI₂: space group P-3m1, 3 atoms in the primitive cell, 39.89 Å³ per atom, 4.08 g/cm³", "Neighbours: Ca has 6 I at 3.13 Å [CaI₆ octahedron]. I has 3 Ca at 3.13 Å.", "The strongest bonds, judged by their lengths, form layers, and the shortest contact between those is I–I at 4.27 Å.", "Formation energy: −1.669 eV per atom, from fcc Ca (space group Fm-3m) and solid I₂ (space group Cmce).", "Magnetism: no moments survive from a start with parallel spins.", "Band gap (rev-vdW-DF2): 3.38 eV, indirect, from Γ to M. The least direct gap is 4.07 eV, at Γ. Spin–orbit coupling, which is left out, may narrow this gap. In our tests on 207 iodides, pooled over methods from PBE and r²SCAN to hybrids and G₀W₀, it took 0.2 eV off the gap in the median, and up to 0.5."]}, "run_times": {"this_calculation": ["VASP, rev-vdW-DF2 single point (3 atoms, 48 k-points, spin-polarised, light settings): 16 s on 16 vCPUs (Intel Xeon).", "The learned potential PET-OMat, finite-difference Hessian to precondition DFT's relaxation, 2 runs (3 atoms): 10 to 11 s each on 4 vCPUs (AMD EPYC).", "VASP, rev-vdW-DF2 relaxation, 2 runs (3 atoms): 61 s (240 k-points, 3 steps) and 71 s (48 k-points, 5 steps) on 16 vCPUs (AMD EPYC).", "VASP, rev-vdW-DF2 single point with band energies (3 atoms, 100 k-points, bands at 89 k-points): 42 s on 16 vCPUs (Intel Xeon).", "Together these used 52 vCPU-minutes."]}}